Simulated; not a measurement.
{"formula": "Li", "space_group": "Im-3m", "property": "relaxed structure and ground state", "method": {"name": "revPBE+D3", "program": "dft", "in_general": "The crystal is relaxed with density functional theory in a plane-wave PAW code, using revPBE+D3, with spin. That is revPBE, a GGA functional, with the D3(BJ) correction for dispersion forces. DFT starts from a learned potential's guess (PET-MAD or PET-OMat) where that lies near the starting structure, and from the starting structure too where the guess goes far. A few collinear magnetic orders are tried wherever a moment survives, and the relaxation keeps the starting symmetry unless such an order lowers it. All this is at 0 K, for perfectly ordered crystals, without zero-point energy, spin–orbit coupling or a Hubbard U."}, "values": {"volume_Å3_per_atom": 17.38, "density_g_per_cm3": 0.66, "formation_energy_eV_per_atom": 0.0, "band_gap_eV": 0.0, "magnetic_order": "none"}, "structure": {"cell": {"a": 3.263}, "sites": [["Li", "2a", 0, 0, 0]], "relaxed_in": "revPBE+D3", "starting_structure": "a measured one from the Crystallography Open Database", "before_relaxation": {"space_group": "Im-3m", "cell": {"a": 3.509}, "sites": [["Li", "2a", 0, 0, 0]]}}, "measured": ["Measured at 293 K: a = 3.509 Å (Covington and Montgomery, The Journal of Chemical Physics, 1957; COD 9012448). The relaxed volume is 19.6% smaller."], "notes_on_the_results": {"notes": ["Relaxed Li: space group Im-3m, 1 atom in the primitive cell, 17.38 Å³ per atom, 0.66 g/cm³", "Neighbours: Li has 14 Li (8 at 2.83 and 6 at 3.26 Å).", "Formation energy: 0.000 eV per atom, from bcc Li (space group Im-3m).", "Magnetism: no moments survive from a start with parallel spins.", "Band gap (revPBE+D3): none, so it is a metal. The density of states at the Fermi level, averaged over about 0.1 eV, is 0.45 per eV per atom."]}, "run_times": {"this_calculation": ["revPBE+D3 single point (1 atom, 8×8×8 k-mesh, spin-polarised): 1 s on 4 vCPUs (AMD EPYC).", "revPBE+D3 relaxation, 3 runs (1 atom): from 1 s (18×18×18 k-mesh, 4 steps) to 4 s (16×16×16 k-mesh, spin-polarised, 7 steps) on 4 vCPUs (AMD EPYC), summing to 6 s.", "revPBE+D3 single point with band energies (1 atom, 14×14×14 k-mesh, bands at 376 k-points): 1 s on 4 vCPUs (AMD EPYC).", "s-dftd3, D3 dispersion energies at several volumes (1 atom): 1 s on 4 vCPUs (AMD EPYC).", "Together these used 36 vCPU-seconds."]}}